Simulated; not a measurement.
{"formula": "RbMgVI6", "space_group": "C2", "property": "effective masses", "method": {"name": "r²SCAN+U+rVV10 without spin–orbit coupling or phonons, as the bare bands' conductivity masses, averaged over each edge's carriers at 300 K", "program": "The DFT code and BoltzTraP2 26.3.1"}, "notes": ["A carrier's mass is the harmonic mean over directions.", "The distance to the next band is the least at one k-point, among the states within 0.1 eV of the edge.", "A density-of-states mass is that of one band with both spins which would hold as many carriers.", "Spin–orbit coupling on its heavy atoms can change the masses markedly.", "The moments are held in their order, which a real crystal may have lost at 300 K. Another order, even of nearly the same energy, can halve or double a heavy mass.", "Values are capped at 50 mₑ. A heavier mass is only rough, and the interpolation's noise can make it far too light.", "These masses can depend strongly on the U, and with the same U two codes differed by a quarter in one of our tests. Real carriers in such a crystal may hop as small polarons, which are left out.", "Coordinates of k are in the reciprocal axes of the conventional cell.", "The remaining notes are on the crystal's structure and ground state.", "In our tests on five chlorides and bromides, the gap in r²SCAN with a U was up to 1.5 eV too narrow.", "With spin–orbit coupling a gap in r²SCAN+U+rVV10 is usually too narrow, so it needn't be nearer the real one than the gap without.", "r²SCAN+U+rVV10 can choose the wrong magnetic order, or give one to a crystal that really has none.", "With a U, an order of the d orbitals can distort a crystal far more than it really does."], "caution": "Some of these results are doubtful; see the notes after them.", "structure": {"cell": {"a": 7.356, "b": 12.712, "c": 7.927, "beta": 90.54}, "sites": [["Rb", "2a", 0, 0, 0], ["Mg", "2b", 0, 0.3322, 0.5], ["V", "2b", 0, 0.6685, 0.5], ["I", "4c", 0.1278, 0.5051, 0.7069], ["I", "4c", 0.1759, 0.8118, 0.7059], ["I", "4c", 0.1924, 0.1803, 0.7055]], "relaxed_in": "r²SCAN+U+rVV10 (U = 1 eV on V)", "starting_structure": "a calculated one from the Alexandria database"}, "values": {"electron_mass_mₑ": 6.6, "electron_masses_by_direction_mₑ": {"normal to the bc plane": 3.5, "along b": 6.9, "along c": "over 50"}, "electron_density_of_states_mass_mₑ": 4.1, "effective_density_of_conduction_states_at_300_K_per_cm3": 2.1e+20, "conduction_bottom_at": "zone-boundary point k = (0, 1, 0)", "distance_to_the_next_conduction_band_of_its_spin_eV": 0.98, "distance_to_the_conduction_bottom_of_the_other_spin_eV": 1.34, "hole_mass_mₑ": 2.4, "hole_masses_by_direction_mₑ": {"at 4° from the normal to the bc plane": 1.1, "along b": 5.2, "at 4° from c": 9.3}, "hole_density_of_states_mass_mₑ": 2.2, "effective_density_of_valence_states_at_300_K_per_cm3": 8.4e+19, "valence_top_at": "Γ", "distance_to_the_next_valence_band_of_its_spin_eV": 0.09, "distance_to_the_valence_top_of_the_other_spin_eV": 0.12}, "ground_state": {"method": "r²SCAN+U+rVV10", "program": "dft", "energy_above_hull_meV_per_atom": 56, "magnetic_order": "ferromagnetic", "kind_of_order_is_decided_in_this_method": false}, "notes_on_the_results": {"notes": ["Electrons, whose edge lies at the zone-boundary point k = (0, 1, 0): 3.46 mₑ normal to the bc plane, 6.86 along b and 53 along c, with a harmonic mean of 6.61. Their density-of-states mass, that of one band with both spins which would hold as many carriers as all their valleys do, is 4.10 mₑ. At the edge's own wavevector, the next band of its spin lies 1.19 eV higher. Among the states within 0.1 eV of the edge, that vertical distance falls to about 0.98 eV. The other spin's edge lies about 1.34 eV higher.", "The gap of these bands, 1.00 eV, is well under HSE06's, 1.89, but HSE06 can overstate the gaps of such compounds, so either may be the nearer.", "The remaining notes are on the crystal's structure and ground state.", "The crystal's relaxation began in space group P312 with 9 atoms in the primitive cell, and didn't keep that symmetry.", "The magnetic order is undecided, since the lowest states are too close to rank with confidence. The spins lie 7.3 Å or more apart and hardly couple, so they would be paramagnetic at all but the lowest temperatures."], "on_the_method": {"known_error": "We have no test on magnets or on bands as narrow as its electrons', whose masses depend strongly on the functional and the U, and whose real carriers often hop as small polarons."}}, "run_times": {"this_property": ["r²SCAN+U+rVV10 single point with band energies, 5 runs (9 atoms, 108 k-points, spin-polarised): from 73 s (bands at 48 k-points) to 2.9 min (bands at 320 k-points) on 16 vCPUs (Intel Xeon), summing to 10 min.", "BoltzTraP2, band interpolation and Boltzmann transport (9 atoms, 11 bands, 556 irreducible k-points): 6 s on 4 vCPUs (AMD EPYC).", "Together these used 2.8 vCPU-hours."]}}